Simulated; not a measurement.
{"formula": "Nb3Au", "space_group": "Pm-3n", "property": "phonon-limited electrical resistivity", "method": {"name": "An attempt at harmonic phonons and their coupling to the electrons by linear response in r²SCAN, without spin–orbit coupling", "program": "dft", "known_error": "In our tests, several metals that have been made had an imaginary phonon in PBEsol, and of the 48 that didn't, three had one in r²SCAN."}, "notes": ["The run wasn't on the structure given, but on the one to which it relaxes again in r²SCAN without moments."], "caution": "The crystal's structure or ground state is in some doubt; see the notes after the results.", "values": {"resistivity_300K_microohm_cm": null}, "structure": {"cell": {"a": 5.218}, "sites": [["Nb", "6c", 0.25, 0, 0.5], ["Au", "2a", 0, 0, 0]], "relaxed_in": "r²SCAN", "starting_structure": "a measured one from the Crystallography Open Database"}, "ground_state": {"method": "r²SCAN", "program": "dft", "energy_above_hull_meV_per_atom": 5, "magnetic_order": "ferromagnetic", "kind_of_order_is_decided_in_this_method": false}, "notes_on_the_results": {"notes": ["No value is given. The ground state has moments, which a run in PBEsol didn't keep, and this calculation is of the crystal without them.", "In r²SCAN it has an imaginary harmonic phonon, of 4.8i meV at q = (0.5, 0, 0) in the reciprocal axes of the cell that is given. The crystal may distort, or be held by its atoms' own motion, or the functional may be wrong. A mode this small can also come from too few k-points. Over the two modes of that frequency, Nb has 67% of the atoms' mean square displacement and Au 33%. Of the mean square motion between Nb and its nearest neighbours (Nb), nearly all is across the bonds. There were 2 runs, in which the phonons' mesh, the k-points and the Fermi surface's mesh stood for supercells of the following widths. At 16, 31 and 83 Å, some phonons came out imaginary between the calculated wavevectors. At 18, 36 and 108 Å, a calculated phonon was imaginary, at 4.8i meV.", "The remaining notes are on the crystal's structure and ground state.", "The magnetic order is undecided, since the lowest states are too close to rank with confidence. DFT often gives a metal weak moments that the real one lacks, so this one's may not be real."]}, "run_times": {"this_property": ["r²SCAN single point, 2 runs (8 atoms): 5 s (54 k-points) and 16 s (686 k-points) on 4 vCPUs (Intel Xeon).", "r²SCAN relaxation (8 atoms, 256 k-points, 4 steps): 9 s on 4 vCPUs (AMD EPYC).", "r²SCAN DFPT electron–phonon coupling with its ground state, Boltzmann resistivity and Eliashberg equations, completed despite an imaginary phonon (8 atoms, 6×6×6 k-mesh, 3×3×3 q-mesh, 16×16×16 fine k- and q-mesh): 6.8 min on 60 vCPUs (AMD EPYC).", "r²SCAN DFPT electron–phonon coupling with its ground state, Boltzmann resistivity and Eliashberg equations, stopped early after an imaginary phonon (8 atoms, 256 k-points, 32-point q-mesh): 1.7 min on 60 vCPUs (AMD EPYC).", "Together these used 8.6 vCPU-hours."]}}